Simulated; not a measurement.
{"formula": "BaTb2NiO5", "space_group": "Immm", "property": "electric field gradients and quadrupole couplings", "method": {"name": "r²SCAN+U (U = 2.4 eV on Ni)", "program": "our DFT code", "known_error": "In our tests on 74 crystals, none a known magnet or with a U, 83 quadrupole couplings lay typically 10% from the measured ones, but small ones can be far off, and in four salts with nearly degenerate d orbitals Fe's Mössbauer splittings were mostly 1.6 to 3 times too large."}, "notes": ["The gradients are for atoms at rest. Vzz is the tensor's principal value of largest size. A coupling is the size of eQVzz/h, for the isotope's tabulated quadrupole moment Q (Stone, IAEA, INDC(NDS)-0833, 2021). A site's number counts its element's sites in the structure's order.", "The gradient at Ni is less sure than the known error says. In our repeats of gradients over 0.3 × 10²¹ V/m² that passed our other checks, our DFT code's and VASP's sizes differed by over a quarter at 17 of 48 sites of Ni and 12 of 44 of Ir, against 4% of all others.", "The gradients are those of the magnetic state, whose order, uneven filling of the orbitals or slight distortion can give a site a gradient or an asymmetry that the structure's symmetry forbids. Where it makes a site's atoms differ, the largest is given. An NQR line leaves out the hyperfine field of that order, which would split it.", "Any hyperfine field from the 4f moments of Tb is left out.", "The remaining notes are on the crystal's structure and ground state.", "Tb is calculated as trivalent, with its 4f electrons held in the core, so their moment and levels are left out. Its PAW file is pslibrary's, regenerated with an added f projector that was set by agreement with VASP.", "Tb's filled 4f level can really lie above the anions' bands, and narrow the gap greatly.", "In our tests on oxides of divalent Mn or Ni, the gap in r²SCAN with a U was mostly too narrow, by up to 1.8 eV.", "r²SCAN+U can choose the wrong magnetic order, or give one to a crystal that really has none."], "caution": "Some of these results are doubtful; see the notes after them.", "values": {"sites": {"Ba": {"Vzz_1e21_V_per_m2": -10.8, "asymmetry": 0.8, "isotope": "137Ba", "quadrupole_coupling_size_MHz": 61.5, "highest_NQR_line_MHz": 33.9}, "Tb": {"Vzz_1e21_V_per_m2": null}, "Ni": {"Vzz_1e21_V_per_m2": -13.1, "asymmetry": 0.04, "isotope": "61Ni", "quadrupole_coupling_size_MHz": 51.4, "highest_NQR_line_MHz": 25.7}, "O1": {"Vzz_1e21_V_per_m2": 5.9, "asymmetry": 0.02, "Vzz_axis": "along a (towards a neighbouring Ni)", "isotope": "17O", "quadrupole_coupling_size_MHz": 3.65, "highest_NQR_line_MHz": 1.1}, "O2": {"Vzz_1e21_V_per_m2": -1.5, "asymmetry": 0.73, "Vzz_axis": "at 66° to its shortest bond (to Ni)", "isotope": "17O", "quadrupole_coupling_size_MHz": 0.928, "highest_NQR_line_MHz": 0.257}}}, "structure": {"cell": {"a": 3.775, "b": 5.781, "c": 11.396}, "sites": [["Ba", "2a", 0, 0, 0], ["Tb", "4j", 0.5, 0, 0.2971], ["Ni", "2c", 0.5, 0.5, 0], ["O", "2d", 0.5, 0, 0.5], ["O", "8l", 0, 0.2401, 0.3512]], "relaxed_in": "r²SCAN+U (U = 2.4 eV on Ni)", "starting_structure": "a calculated one from the Materials Project"}, "ground_state": {"method": "r²SCAN+U", "program": "our DFT code", "energy_above_hull_meV_per_atom": 3, "magnetic_order_without_4f_moments": "antiferromagnetic"}, "notes_on_the_results": {"notes": ["In 10²¹ V/m², Vzz comes out as −13.4 (asymmetry 0.50) at Tb. That isn't given as a value, since the 4f electrons are frozen as a round shell, which leaves out their own gradient.", "By Löwdin's projections, O1's p orbital along the axis of Vzz holds 1.65 electrons, and the two across it 1.74 each on average; O2's p orbital along the axis of Vzz holds 1.69 electrons, and the two across it 1.67 each on average. These counts move charge from anions to cations, so they compare only between sites with like neighbours, and to about 0.03 electron. In our tests an imbalance of under 0.2 electron followed the gradient poorly.", "Where the asymmetry is near 1, Vzz's sign and axis say little."]}, "run_times": {"this_property": ["Our DFT code, r²SCAN+U single point with electric field gradients (18 atoms, 180 k-points, spin-polarised): 19 s on 16 vCPUs (AMD EPYC).", "Our DFT code, r²SCAN+U single point (18 atoms, 180 k-points, spin-polarised): 23 s on 16 vCPUs (AMD EPYC).", "Together these used 11 vCPU-minutes."]}}